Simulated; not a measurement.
{"formula": "La2AuTe", "space_group": "Cmcm", "property": "electric field gradients and quadrupole couplings", "method": {"name": "r²SCAN+rVV10", "program": "dft", "known_error": "These runs use's own PAW data, which differ from the ground state's."}, "notes": ["The gradients are for atoms at rest. Vzz is the tensor's principal value of largest size. A coupling is the size of eQVzz/h, for the isotope's tabulated quadrupole moment Q (Stone, IAEA, INDC(NDS)-0833, 2021). A site's number counts its element's sites in the structure's order.", "Spin–orbit coupling is left out, which can move the gradients at and beside Au and Te. In our tests it moved some heavy elements' by next to nothing, and Bi's in Bi₂Se₃ by over half."], "caution": "Some of these results are doubtful; see the notes after them.", "values": {"sites": {"La1": {"Vzz_1e21_V_per_m2": 4.67, "asymmetry": 0.24, "isotope": "139La", "quadrupole_coupling_size_MHz": 23.3, "highest_NQR_line_MHz": 4.96}, "La2": {"Vzz_1e21_V_per_m2": 1.08, "asymmetry": 0.98, "isotope": "139La", "quadrupole_coupling_size_MHz": 5.38, "highest_NQR_line_MHz": 1.03}, "Au": {"Vzz_1e21_V_per_m2": 14.3, "asymmetry": 0.17, "Vzz_axis": "along a", "isotope": "197Au", "quadrupole_coupling_size_MHz": 189, "highest_NQR_line_MHz": 94.8}, "Te": {"Vzz_1e21_V_per_m2": -2.33, "asymmetry": 0.63}}}, "structure": {"cell": {"a": 4.242, "b": 24.281, "c": 4.766}, "sites": [["La", "4c", 0, 0.0587, 0.25], ["La", "4c", 0, 0.3254, 0.25], ["Au", "4c", 0, 0.4576, 0.25], ["Te", "4c", 0, 0.1913, 0.25]], "relaxed_in": "r²SCAN+rVV10", "starting_structure": "a calculated one from the Alexandria database"}, "ground_state": {"method": "r²SCAN+rVV10", "program": "dft", "energy_above_hull_meV_per_atom": 61, "magnetic_order": "none"}, "notes_on_the_results": {"notes": ["By Löwdin's projections in the DFT code, Au's d orbitals hold 9.57 electrons, and dxy + dx²−y² − (dxz + dyz)/2 − dz² is 0.00, with z along the axis of Vzz. These counts move charge from anions to cations, so they compare only between sites with like neighbours, and to about 0.03 electron. A positive imbalance makes Vzz more positive, but uneven p orbitals, which aren't counted, often outweigh it.", "The gradient at Au is less sure than the known error says. Those of linear gold(I) were 11 to 38% too small, and those of square-planar gold(III) up to 1.9 mm/s off, most of all where the measured one is near zero.", "At La1, La2 and Te, a coarser mesh of k-points may change the gradient by up to a quarter, or by 0.04 × 10²¹ V/m² where it is small.", "Where the asymmetry is near 1, Vzz's sign and axis say little."]}, "run_times": {"this_property": ["r²SCAN+rVV10 single point with electric field gradients (8 atoms, 1,600 k-points): 4.2 min on 4 vCPUs (Intel Xeon).", "r²SCAN+rVV10 single point with electric field gradients on a coarser k-mesh as a check (8 atoms, 800 k-points): 93 s on 4 vCPUs (Intel Xeon).", "r²SCAN+rVV10 single point (8 atoms, 432 k-points): 19 s on 16 vCPUs (Intel Xeon).", "Together these used 28 vCPU-minutes."]}}